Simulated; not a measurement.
{"property": "capture of carriers at a defect's level", "host": "β-Ga₂O₃", "formula": "Ga2O3", "space_group": "C2/m", "defect": "Si on a site of Ga next to Ti on a site of Ga", "symbol": "Si_Ga–Ti_Ga", "level": "(+2/+1)", "lies_on": "site 1 of Ga's 2 kinds (4 O at a mean 1.84 Å in the crystal) and site 2 of Ga's 2 kinds (6 O at a mean 2.00 Å in the crystal)", "series": ["Capture at the levels of Si_Ga–Ti_Ga in β-Ga₂O₃", "Capture at the (+2/+1) level of Si_Ga in β-Ga₂O₃, alone and with a neighbouring defect", "Capture at the (+2/+1) level of Ti_Ga in β-Ga₂O₃, alone and with a neighbouring defect"], "method": "Every value is calculated by DFT, and not measured, in our plane-wave PAW DFT code. Each is under its method's name: the screened hybrid HSE06; DD-r²SCAN, which is r²SCAN with a share of 1/ε∞ = 0.265 of unscreened exact exchange; the middle-range hybrid HISS; or plain r²SCAN, whose gap is too narrow. The cell has 170 sites, on r²SCAN's lattice, with one mean-value k-point and smooth cutoffs centred on 510 eV (HSE06 and HISS) and 540 eV (DD-r²SCAN and r²SCAN). Each charge's start came from a search of many sites, shapes and spins in r²SCAN and HSE06, on an earlier build. HSE06 relaxed those starts. To find two states that a downhill path joins, one charge's structure is then given the other charge and relaxed. Each method relaxed both states at those spins, and followed each along the line through the minima, with closed shells kept unpolarised. Lower electronic states were searched for at both minima's structures, and not at the other points. The points take a looser SCF tolerance than the default, which moved a test's energy by under 0.2 meV. Where the carrier leaves its orbital on the defect, the difference of the two curves is extended as a straight line. Levels have Kumagai and Oba's correction (Phys. Rev. B 89, 195205), and count from that method's own band edges. The ions beyond the cell are added, as a second vibration that a point charge displaces, to the relaxation energies, Huang–Rhys factors, light, barriers and cross-sections. Cross-sections follow Alkauskas, Yan and Van de Walle (Phys. Rev. B 90, 075202), on each method's anharmonic curves. All take HSE06's electron–phonon coupling with the bands within 26 meV of the edge, uncorrected for the cell's charge, and a point charge's Sommerfeld factor at HSE06's harmonic mean mass. That analysis is by our own code. There is no spin–orbit coupling, dispersion term, vibrational entropy or narrowing of the gap by vibrations.", "lab_check": {"result": "This kind missed most of the marks that were set before it was compared with measurements. Only its levels passed. The figures are HSE06's, mostly for Si, Ge and GaN, and no gate oxide or silicon nitride was checked.", "levels": "Passed in HSE06 and DD-r²SCAN, and missed in the other two. 55 of 57 were found, and missed by 0.13 eV on average (10% of the gap), and by up to 0.67. DD-r²SCAN's missed by 0.13, HISS's by 0.18 and r²SCAN's by 0.28. Differences within a host missed by 0.14 eV, which is 90% of their mean size, though those over 0.2 eV had the right sign in 93% of pairs. The only three in oxides (Ga₂O₃ and ZnO) were all about 0.4 eV too shallow (34 to 71% of their depth). HSE06's gaps of GaN and AlN are 8% too narrow, and the other hybrids' 5 to 16% too wide. Oxides' gaps may be further off.", "relaxation_energies": "Missed. 20 were too large by 0.17 eV on average (53% of the measured mean), as an offset and not a factor, and the other hybrids' were larger still. In GaN about 0.07 eV of that comes from how the measured ones are defined. Changes within a host were good to 28%, and those over 0.1 eV had the right sign in 96% of pairs. Ten phonon energies were 37% too low, largely as they leave out the ions beyond the cell.", "light": "Missed. All 16 energies were too low, by 0.45 eV on average (17%; DD-r²SCAN's missed by 12% and HISS's by 11%) and by up to 1.3 in ZnO, though changes over 0.2 eV within a host all had the right sign. Ten widths in GaN were within 11% on average, but their order was unreliable.", "cross_sections": "Missed badly. 30 of 44 got a value. The 16 that release under three times their relaxation energy were off by a median factor of 10, and by up to 10⁵. The other 14 were off by a median factor of about 6,000, and by up to 10¹⁰ or more, nearly all too low, as were all 7 at attractive centres.", "barriers": "Missed. The cross-sections' own had a value for only 11, which missed by 0.02 eV on average, or as much as their size. Of the 16 classical barriers on the curves, 8 were under 0.1 eV, and the rest were 0.12 to 2.3 eV. So a high barrier or a small cross-section here doesn't show that the real capture is slow."}, "known_error": "A random sample, of 69 levels of 25 defects, was repeated in HSE06 in a cell about twice as large, at one k-point. In gaps over 2 eV the levels moved by 0.3% of the gap on average, the relaxation energies by 1.5% of their mean and the barriers by 5% of theirs. In narrower gaps those were 1.3%, 7% and 27%, the last mostly in a few cases. Cross-sections typically moved under twofold, but at worst by over 10⁵ (in Ge). By the later, fuller set of those repeats, about one in nine distances between the minima, and one in seven Huang–Rhys factors, moved by 10% or more. Searching 26 crossings in all coordinates changed their barriers by about 20% of their mean, and lowered 5 by over 0.1 eV. In a small cell, VASP's HSE06 repeated 172 sums of the two relaxation energies to 0.3% of their mean in the wider gaps, and to 0.5% in the narrower. In one more it ended in another electronic state, and was 55% higher. A barrier that rests on an extended curve is rough. Searching 61 defects again, with three times the random moves, found a lower state at 7 of their 183 stable charges (4%).", "definitions": "Q is the mass-weighted distance along the straight line from the higher charge's minimum (x = 0) to the lower's (x = 1). A charge's relaxation energy is its energy at the other's structure above its own minimum. Its phonon energy is from the cell's curvature along Q about that minimum, and its Huang–Rhys factor counts the phonons in its relaxation. A barrier on the curves is the least classical energy at which the two states meet, with the carrier at its band's edge. Tunnelling or a crossing off the line can make a real activation energy far lower, and a repulsive centre's field adds to it. Marcus's is (released − λ)²/4λ, for the mean relaxation energy λ, where the two are within twofold. A capture is inverted if it releases more than the final charge's relaxation energy. Light's energies are vertical ones, between the level and that band's edge. They're given where they lie in the gap and both charges keep the carrier on the defect, and don't show that it glows. A width is at half height, for a Gaussian. It takes one vibration along the line for all those in the cell, and so is narrower than they would give wherever soft and stiff ones both take part. A cross-section is for direct capture by many phonons alone, into one final structure, and is the coefficient over √(3kT/m), with the density-of-states mass. It leaves out capture through excited or hydrogen-like states, other vibrations, Auger capture and light, so a real one can be far larger. The carrier is taken to be in its band, though many oxides trap holes by themselves. A host's atom between the sites, with an empty site beside it, has sometimes just swung aside by about 1 Å, with its bonds whole. A small v is a vacancy.", "notes_with_values_in_HSE06_unless_they_name_another_method": ["In this host HSE06 traps a hole with no defect, about 0.24 eV from its band's edge. So a defect binds one only by as much as its level is deeper than that.", "Some of these results are doubtful; see the notes after them."], "band_gap_eV": {"HSE06": 4.21, "DD-r²SCAN": 5.54, "HISS": 5.39, "r²SCAN": 3.02}, "level_above_valence_band_eV": {"HSE06": 3.24, "DD-r²SCAN": 3.71, "HISS": 3.46, "r²SCAN": 2.7}, "distance_between_the_minima_u½Å": {"HSE06": 1.57, "DD-r²SCAN": 1.58, "HISS": 1.58, "r²SCAN": 1.51}, "longest_move_of_an_atom_Å": {"HSE06": 0.12, "DD-r²SCAN": 0.13, "HISS": 0.13, "r²SCAN": 0.11}, "part_of_each_relaxation_energy_from_ions_beyond_the_cell_eV": 0.3, "states": [{"charge": 2, "net_spin_μB": 0, "structure_in_HSE06": "One Si lies on a 4-fold site of Ga, with 4 O at 1.64 to 1.66 Å. One Ti lies on a 6-fold site of Ga, with 6 O at 1.86 to 2.09 Å. Those two atoms are 3.31 Å apart.", "relaxation_energy_eV": {"HSE06": 1.08, "DD-r²SCAN": 1.15, "HISS": 1.18, "r²SCAN": 0.96}, "phonon_energy_meV": {"HSE06": 54, "DD-r²SCAN": 56, "HISS": 57, "r²SCAN": 51}, "Huang_Rhys_factor": {"HSE06": 18.0, "DD-r²SCAN": 19.0, "HISS": 19.0, "r²SCAN": 17.0}}, {"charge": 1, "net_spin_μB": 1, "structure_in_HSE06": "One Ti lies on a 6-fold site of Ga, with 6 O at 1.96 to 2.14 Å. Those two atoms are 3.30 Å apart.", "relaxation_is_a_rough_one_from_an_extended_curve_in": "r²SCAN", "relaxation_energy_eV": {"HSE06": 1.09, "DD-r²SCAN": 1.18, "HISS": 1.22, "r²SCAN": 0.86}, "phonon_energy_meV": {"HSE06": 51, "DD-r²SCAN": 53, "HISS": 54, "r²SCAN": 45}, "Huang_Rhys_factor": {"HSE06": 19.0, "DD-r²SCAN": 20.0, "HISS": 21.0, "r²SCAN": 16.0}}], "electron_capture": {"reaction": "Si_Ga–Ti_Ga(+2) + e⁻ → Si_Ga–Ti_Ga(+1)", "centre": "attractive", "energy_released_eV": {"HSE06": 0.97, "DD-r²SCAN": 1.83, "HISS": 1.93, "r²SCAN": 0.32}, "barrier_rests_on_an_extended_curve_in": "r²SCAN", "barrier_on_the_curves_eV": {"HSE06": 0.0, "DD-r²SCAN": 0.09, "r²SCAN": 0.09}, "Marcus's_barrier_eV": {"HSE06": 0.0, "DD-r²SCAN": 0.1, "HISS": 0.11, "r²SCAN": 0.09}, "emitted_light_eV": {"DD-r²SCAN": 0.65, "HISS": 0.71}, "absorbed_light_that_frees_the_carrier_eV": {"HSE06": 2.05, "DD-r²SCAN": 2.97, "HISS": 3.11, "r²SCAN": 1.28}, "direct_multiphonon_cross_section_at_300_K_cm²": {"HSE06": 1.1e-14, "DD-r²SCAN": 1.9e-15, "HISS": 1.4e-15, "r²SCAN": 5.7e-16}, "its_range_among_the_hybrids_in_decades": 0.9, "in_HSE06": {"coupling_eV_per_u½Å": 0.018, "coupling_taken_at": "Si_Ga–Ti_Ga(+1)", "Sommerfeld_factor_at_300_K": 15.0, "coefficient_at_300_K_cm³_per_s": 2.5e-07, "cross_section_cm²": {"150 K": 2.4e-14, "450 K": 6.7e-15}, "its_activation_energy_near_300_K_eV": -0.03}}, "hole_capture": {"reaction": "Si_Ga–Ti_Ga(+1) + h⁺ → Si_Ga–Ti_Ga(+2)", "centre": "repulsive", "energy_released_eV": {"HSE06": 3.24, "DD-r²SCAN": 3.71, "HISS": 3.46, "r²SCAN": 2.7}, "Marcus's_barrier_eV": {"HSE06": 1.07, "DD-r²SCAN": 1.4, "HISS": 1.06, "r²SCAN": 0.88}, "emitted_light_eV": {"HSE06": 2.16, "DD-r²SCAN": 2.57, "HISS": 2.28, "r²SCAN": 1.74}, "its_width_at_0_K_eV": {"HSE06": 0.58, "DD-r²SCAN": 0.6, "HISS": 0.62, "r²SCAN": 0.56}, "absorbed_light_that_frees_the_carrier_eV": {"DD-r²SCAN": 4.89, "HISS": 4.68}, "doubts_on_the_cross_section": "The coupling along the line is very weak, as it is where symmetry forbids it, so other vibrations, or a band just past the edge, may carry the capture. A point charge overstates the repulsion of so heavy or weakly screened a carrier.", "direct_multiphonon_cross_section_at_300_K_cm²": {"HSE06": "under 1e-24", "DD-r²SCAN": "under 1e-24", "HISS": "under 1e-24", "r²SCAN": "under 1e-24"}, "in_HSE06": {"coupling_eV_per_u½Å": 0.0034, "coupling_taken_at": "Si_Ga–Ti_Ga(+2)", "Sommerfeld_factor_at_300_K": 1.4e-05}}, "agreement_between_methods": {"the_level_lies": {"in the gap's upper half": "HSE06, DD-r²SCAN, HISS and r²SCAN"}, "the_lower_barrier_on_the_curves_is": {"the electron's": "HSE06, DD-r²SCAN, HISS and r²SCAN"}, "the_electron's_capture_is": {"not inverted": "HSE06 and r²SCAN", "inverted": "DD-r²SCAN and HISS"}, "the_hole's_capture_is": {"inverted": "HSE06, DD-r²SCAN, HISS and r²SCAN"}, "range_of_λ_among_the_hybrids_as_percent_of_its_mean": 10}, "atoms_in_HSE06": {"orbital_that_takes_the_carrier": "By Löwdin's projections at x = 0.5 and one k-point, which can make like atoms differ, it has 86% on Ti1 (mostly d), and 0% on the half of the atoms that is furthest from the defect.", "bonds_and_near_distances_that_change_most_Å_from_+2_to_+1": ["O5–Ti1 1.860 → 1.999", "O6–Ti1 1.862 → 2.000", "Ga1–O5 2.029 → 1.928", "Ga2–O6 2.028 → 1.928", "O7–Ti1 1.905 → 1.963", "O10–Ga3 2.158 → 2.101"], "columns": "atom | place at x = 0, in Å from the defect's middle | move to x = 1, in Å | moments at x = 0 and 1, in μB | Bader charges likewise", "nearest_atoms": ["Si1 | 1.63 0.00 -0.28 | 0.00 0.00 0.01 | 0.00 0.00 | 3.29 3.29", "Ti1 | -1.63 0.00 0.28 | 0.01 0.00 0.06 | 0.00 0.87 | 2.46 2.10", "O1 | 1.19 0.00 -1.86 | 0.01 0.00 0.01 | 0.00 0.00 | -1.54 -1.54", "O2 | 2.50 -1.36 0.00 | 0.00 0.00 0.00 | 0.00 0.00 | -1.52 -1.52", "O3 | 2.50 1.36 0.01 | 0.00 0.00 0.00 | 0.00 0.00 | -1.52 -1.52", "O4 | 0.37 0.00 0.80 | 0.03 0.00 0.04 | 0.00 0.00 | -1.54 -1.56", "O5 | -1.34 1.48 -0.80 | 0.05 0.11 -0.01 | 0.00 0.02 | -1.27 -1.34", "O6 | -1.33 -1.48 -0.81 | 0.05 -0.11 -0.01 | 0.00 0.02 | -1.27 -1.34", "O7 | -3.52 0.00 0.04 | -0.04 0.00 0.00 | 0.00 0.00 | -1.29 -1.34", "O8 | -1.75 -1.46 1.77 | 0.00 -0.10 0.02 | 0.00 0.01 | -1.34 -1.35", "O9 | -1.75 1.46 1.77 | 0.01 0.10 0.02 | 0.00 0.01 | -1.34 -1.35", "Ga1 | -1.63 3.09 0.41 | 0.01 -0.02 -0.03 | 0.00 0.01 | 2.05 2.05", "Ga2 | -1.62 -3.08 0.40 | 0.00 0.02 -0.03 | 0.00 0.01 | 2.05 2.05", "O10 | 0.26 -3.00 1.05 | 0.03 -0.04 0.02 | 0.00 0.00 | -1.34 -1.34", "Ga3 | 0.11 -4.60 2.49 | 0.01 0.01 -0.01 | 0.00 0.00 | 2.05 2.05"]}, "curves_in_HSE06": {"columns": "x | Q in u½Å | the cell's energy in eV above its own minimum, of Si_Ga–Ti_Ga(+2) | of Si_Ga–Ti_Ga(+1). Brackets mark a point that the curve leaves out, as one charge's electrons are changing their state there or before it, and a dash one that wasn't obtained.", "points": ["-1.60 | -2.50 | 2.625 | –", "-1.20 | -1.88 | 1.420 | –", "-0.81 | -1.27 | 0.617 | –", "-0.41 | -0.65 | 0.152 | (1.224)", "0.00 | 0.00 | 0.000 | 0.791", "0.25 | 0.39 | 0.052 | 0.444", "0.50 | 0.78 | 0.204 | 0.195", "0.75 | 1.17 | 0.450 | 0.048", "1.00 | 1.57 | 0.783 | 0.000", "1.42 | 2.23 | 1.537 | 0.135", "1.90 | 2.97 | 2.640 | 0.592", "2.39 | 3.74 | 4.058 | 1.393", "2.91 | 4.56 | 5.851 | 2.594"]}, "host_crystal": {"primitive_cell_Å": ["0.0000 3.0398 0.0000", "-1.3888 0.0000 5.6410", "6.1283 -1.5199 0.0022"], "supercell_matrix": [[-2, -2, -1], [-4, 1, 0], [1, -1, -2]], "nearest_image_Å": 12.6, "means_over_directions_in_r²SCAN": {"optical_permittivity": 3.78, "static_permittivity": 11.0, "mean_longitudinal_optical_phonon_meV": 80}, "masses_of_one_band_and_valley_in_HSE06": {"electron": {"density_of_states": 0.27, "harmonic_mean": 0.27}, "hole": {"density_of_states": 3.7, "harmonic_mean": 3.6}}}, "notes_on_the_results": {"notes_with_values_in_HSE06_unless_they_name_another_method": ["In the search for starts this pair at +2 lay above its separated parts at every Fermi level, so there it isn't bound, and would last only while they can't move."]}, "run_times": ["HSE06 relaxation and search for lower electronic states in our DFT code, 3 runs (170 atoms): 22 to 39 s each on one H100.", "HSE06 in our DFT code: both charges' relaxations, the points of both curves, and the searches for lower electronic states (170 atoms): 210 s on one H100.", "HSE06 relaxation of the perfect supercell, and band edges in the primitive cell, in our DFT code (170 atoms): 19 s on one H200.", "HSE06 electron–phonon couplings with the band edges in our DFT code (170 atoms): 175 s on one H100.", "DD-r²SCAN in our DFT code: both charges' relaxations, the points of both curves, and the searches for lower electronic states (170 atoms): 294 s on one H100.", "DD-r²SCAN relaxation of the perfect supercell, and band edges in the primitive cell, in our DFT code (170 atoms): 17 s on one H200.", "HISS in our DFT code: both charges' relaxations, the points of both curves, and the searches for lower electronic states (170 atoms): 390 s on one H100.", "HISS relaxation of the perfect supercell, and band edges in the primitive cell, in our DFT code (170 atoms): 51 s on one H200.", "r²SCAN in our DFT code: both charges' relaxations, the points of both curves, and the searches for lower electronic states (170 atoms): 957 s on 32 vCPUs (Intel Xeon 6975P-C).", "r²SCAN relaxation of the perfect supercell, and band edges in the primitive cell, in our DFT code (170 atoms): 20 s on 32 vCPUs (AMD EPYC)."]}